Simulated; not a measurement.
{"formula": "La2Ru2Zn3", "space_group": "C2/m", "property": "orbital make-up of the electronic states", "method": {"name": "r²SCAN, with Löwdin's projections of the states", "program": "our DFT code", "known_error": "In our tests on 61 crystals, our DFT code and VASP agreed within 0.05 eV on a centre and 1 point on a share nine times in ten, but another choice of orbitals often changes a share by 10 to 60% of itself, and typically moves a centre by 0.1 eV, or by 0.3 for an early metal's d and 0.7 for a metal's p."}, "notes": ["Our DFT code projects the states on free atoms' orbitals, made orthogonal by Löwdin's method, and our own script averages over energy, so counts and shares are approximate.", "A shell's centre is the mean energy of the middle 80% of its filled states, over all its element's atoms, and its marks are the means around their 10% and 90% points. Its count includes its share of the bonds, so a formally empty shell has one too.", "In our tests against measurement (in arXiv:1505.05245 and arXiv:2007.11150), r²SCAN put the d states of Zn and Cd 1.6 to 3.2 eV too high.", "Energies are from the Fermi level, and states are counted down to −12 eV, or −17 for La 5d and Zn 3d. A shell may have gaps between its marks, so its centre is a mean and needn't be a level. Weight in a distant band can pull a mark far out, and the centre too.", "Densities of states are of both spins, and are converged to about 5%, except beside narrow peaks and in dips. Those at the Fermi level are averaged over about 0.1 eV, so beside a steep edge they take in its tail.", "The rest of the states lies in shells that aren't named, such as most elements' outer s, or in no orbital, as between the atoms. Most metals' empty p shells aren't projected on, so their neighbours' counts and shares take in part of that weight.", "The d shell of La is wide enough to take in part of the neighbours' states, so its weight in the filled states and at the Fermi level can be too high.", "The f shell of La is empty in the free atom, so its count is mixed in from other states, and its weight in the filled states and at the Fermi level depends much on the projection."], "structure": {"cell": {"a": 9.889, "b": 4.046, "c": 7.662, "beta": 113.38}, "sites": [["La", "4i", 0.3649, 0, 0.2387], ["Ru", "4i", 0.3806, 0, 0.8], ["Zn", "2a", 0, 0, 0], ["Zn", "4i", 0.1558, 0, 0.4478]], "relaxed_in": "r²SCAN", "starting_structure": "a calculated one from the Open Quantum Materials Database"}, "values": {"filled_shells": {"La 5d": {"electrons_per_atom": 2.5, "centre_eV": -2.15, "lower_mark_eV": -5.3, "upper_mark_eV": -0.4}, "La 4f": {"electrons_per_atom": 0.2, "centre_eV": -1.28, "lower_mark_eV": -3.4, "upper_mark_eV": -0.2}, "Ru 4d": {"electrons_per_atom": 7.7, "centre_eV": -1.7, "lower_mark_eV": -3.5, "upper_mark_eV": -0.6}, "Zn 3d": {"electrons_per_atom": 9.9, "centre_eV": -7.05, "lower_mark_eV": -7.3, "upper_mark_eV": -6.7}}, "states_at_the_fermi_level_per_eV_per_atom": 0.55, "mean_states_per_eV_per_atom_in_ranges_from_the_fermi_level": {"−1.5 to 0 eV": 0.99, "−0.3 to 0 eV": 0.79, "0 to 0.3 eV": 0.41, "0 to 1.5 eV": 0.51}, "shares_at_the_fermi_level_percent": {"Ru 4d": 45, "La 5d": 22, "La 4f": 5, "Zn 3d": 1, "the rest": 27}, "states_at_the_fermi_level_per_eV_per_atom_of_its_element": {"La 5d": 0.42, "La 4f": 0.095, "Ru 4d": 0.86, "Zn 3d": 0.015}}, "ground_state": {"method": "r²SCAN", "program": "our DFT code", "energy_above_hull_meV_per_atom": 39, "magnetic_order": "none"}, "notes_on_the_results": {"notes": ["Within 1.5 eV of the Fermi level the density of states, per eV and atom and averaged over about 0.1 eV, is highest (1.32) at −1.25 eV. It stays above half of that from −2.83 to −0.08 eV, which reaches beyond those 1.5 eV. Within 1.5 eV of the Fermi level it is lowest (0.34) at +0.30 eV."]}, "run_times": {"this_property": ["Our DFT code, r²SCAN single point with density of states (7 atoms, 10×10×10 k-mesh, 19×19×19 k-mesh for the density of states): 66 s on 16 vCPUs (AMD EPYC)."]}}